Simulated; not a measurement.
{"formula": "HfRuSn", "space_group": "Pnma", "property": "Mössbauer parameters", "of": {"nucleus": "119Sn"}, "method": {"name": "r²SCAN", "program": "dft", "known_error": "In our tests its isomer shifts missed 27 measured ones by 0.12 mm/s on average, and its splittings were typically a quarter off, and too large for tin(II)."}, "notes": ["The parameters are for atoms at rest. Velocities are for the γ ray of 23.87 keV. The splitting has the sign of eQVzz, for the excited level's tabulated quadrupole moment Q of −132 mb (Stone, IAEA, INDC(NDS)-0833, 2021).", "The isomer shift is against CaSnO₃ or SnO₂, from the density at the nucleus by a straight line that is fitted to the measured shifts of 27 sites. How well it ranks similar crystals hasn't been tested.", "Spin–orbit coupling is left out, which can move the gradients at and beside Hf and Sn. In our tests it moved some heavy elements' by next to nothing, and Bi's in Bi₂Se₃ by over half."], "caution": "The crystal's structure or ground state is in some doubt; see the notes after the results.", "structure": {"cell": {"a": 6.685, "b": 4.535, "c": 7.573}, "sites": [["Hf", "4c", -0.0099, 0.25, 0.2325], ["Ru", "4c", 0.1514, 0.25, 0.5578], ["Sn", "4c", 0.2531, 0.25, 0.9002]], "relaxed_in": "r²SCAN", "starting_structure": "a guess, made by putting other elements into a known structure and scaling its cell"}, "values": {"sites": {"Sn": {"isomer_shift_mm_per_s": 1.49, "quadrupole_splitting_mm_per_s": -0.92, "Vzz_1e21_V_per_m2": 11.1, "asymmetry": 0.18, "Vzz_axis": "at 86° to its shortest bond (to Ru)"}}}, "ground_state": {"method": "r²SCAN", "program": "dft", "energy_above_hull_meV_per_atom": 137, "magnetic_order": "none"}, "notes_on_the_results": {"notes": ["By Löwdin's projections, Sn's valence shell holds 1.27 s and 2.99 p electrons, of which the p orbital along the axis of Vzz holds 0.96 electrons, and the two across it 1.02 each on average. These counts move charge from anions to cations, so they compare only between sites with like neighbours, and to about 0.03 electron. In our tests an imbalance of under 0.2 electron followed the gradient poorly. In a few test crystals an s electron was worth about +3.6 mm/s of shift, and a p electron −0.4.", "The remaining notes are on the crystal's structure and ground state.", "The crystal's relaxation moved far from the starting structure."]}, "run_times": {"this_property": ["r²SCAN single point with electric field gradients, 2 runs (12 atoms): 21 s (840 k-points) and 25 s (400 k-points) on 16 vCPUs (Intel Xeon).", "r²SCAN single point (12 atoms, 400 k-points): 29 s on 16 vCPUs (Intel Xeon).", "Together these used 20 vCPU-minutes."]}}